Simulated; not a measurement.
{"step": "Rh(acac)3* + O* → Rh(acac)2* + CH3C(O)2CHC(CH3)O*", "abbreviations": {"acac": "acetylacetonate, C5H7O2"}, "face": "Rh(211)", "about": "Part of a network of reactions for the thermal atomic layer deposition of Rh on itself. The slab was cut from the crystal at rev-vdW-DF2's lattice (a = 3.811 Å), and is 8.4 Å thick, with its lowest 50% of atoms held. It has (111) terraces three atoms wide, between (100) steps. In rev-vdW-DF2's tests of this slab with Cl, CO and an adatom, a finer k-mesh than the energies' moved an energy of adsorption by up to 0.02 eV (1.3%), a wider cell (where the site was the same) by 0.006 eV (0.4%), and more held layers by 0.03 eV (1.7%), where the percentages are of those energies' mean size. The clean slab has no moment in rev-vdW-DF2, but r²SCAN+rVV10 has a magnetic state that is 2 meV an atom lower, which isn't used.", "method": "Plane-wave PAW DFT in our DFT code. rev-vdW-DF2 made the structures and vibrations, from starts that learned potentials proposed, and r²SCAN+rVV10, optB88-vdW and RPBE are single points on those structures. optB88-vdW is close kin to rev-vdW-DF2, so their agreement shows little, and RPBE has no dispersion, so it binds large fragments too weakly. A star marks what is adsorbed. Each fragment is alone in its cell on a clean face, where a film that grows is crowded and rough. Energies are electronic, with no zero-point energy unless they say so. The slab is Rh120, with its lowest 60 atoms held, in a cell of 1.78 nm² by 30 Å, with a dipole correction. Its k-mesh is 2×2 shifted for structures and 2×2 shifted for energies, which are extrapolated from a Gaussian smearing of 0.2 eV. Each energy had a search for lower electronic states. rev-vdW-DF2's also tested for a magnet, and the other methods have spin only where it found one. Wavenumbers are with the slab held still, so by the reduced mass the stretch of a bond to one of its atoms is too low, by up to about half where that atom is much the lighter. Reactants and products are each at their lowest found, and apart, from runs that aren't among those timed here. For a metal complex that any cycle doses, a whole silane, H2, O2, O3 and N2O, that is only among the forms in which it lands from the gas. Atoms count as bonded within 1.22 times the sum of their covalent radii plus 0.1 Å, and hollows of different stacking aren't told apart.", "search": "The learned potential PET-MAD began 64 scans, and refined the lowest. Another learned potential climbed from 32 copies of the lowest tops. DFT tried 2 of the lowest paths, and a lower one may exist. Moves between sites and conformers are taken to be faster than the step. One calculator jumped between all these structures, which is the likely cause of any warning on its trajectory's energy.", "known_errors": ["Against 15 barriers of small molecules on Ru, Rh, Ir and NiAl, derived from measurements (three are those of functionals that match molecular beams, one of them RPBE), the mean absolute error was 0.41 eV (46% of the mean size) in rev-vdW-DF2, 0.50 (55%) in r²SCAN+rVV10, 0.35 (39%) in optB88-vdW and 0.16 (18%) in RPBE. On average rev-vdW-DF2 put the 7 from the gas 0.56 eV (77%) too low, the 5 splittings on the surface 0.29 eV (31%) too low and the 3 recombinations 0.28 eV (22%) too high. In rev-vdW-DF2, 29 differences between them of over 0.2 eV (0.87 on average) were 58% off, and 86% had the right sign. So rev-vdW-DF2 missed our pass mark (0.2 eV and 25%, with differences under 50% off and 85% right in sign). RPBE met it. Trends between faces are barely tested. No measured case had a halogen, a precursor or a large ligand, or was on Mo or a silicide.", "In all 26 whole reactions that were checked against tabulated enthalpies (of metal halides, carbonyls and RuO₄), all four methods put the way from the gaseous precursor to the film too far uphill, by a mean 1.6 to 1.9 eV a molecule (47% to 57% of the mean size). Their spread doesn't show this error, and how it's shared among the steps is unknown.", "A random 162 steps were searched again on PET-MAD alone, about three times as hard and from another seed. In rev-vdW-DF2 its top was over 0.1 eV lower (about 14% of a typical barrier) in 24, and that much higher in 11. Only 10 of the lower ones were converged saddles that lead to the products, and those were at most 0.5 eV lower.", "As a test of the program alone, VASP made r²SCAN+rVV10 single points on the same structures for 1099 steps of smaller fragments without spin. Its barriers differed from our DFT code's by a mean 0.004 eV (0.6% of their mean size), and by at most 0.03."], "outcome": "On the lowest proposed path DFT couldn't converge this step's saddle, so the barrier is only an estimate, which may be too high or too low. The top is no stationary point: DFT relaxed it with its reacting coordinates held where PET-MAD's path was highest, and with springs on any other bond within the adsorbate that was about to part. Its distances from the slab were held too, as a first relaxation slid away from that point or was otherwise unsound. ", "reaction_energy_eV": {"rev-vdW-DF2": -1.57, "r²SCAN+rVV10": -2.02, "optB88-vdW": -1.27, "RPBE": 0.19, "range": "2.21 eV, 175% of their mean size (0.75 eV without RPBE)", "signs": "differ, but only by RPBE's"}, "in_rev-vdW-DF2": {"apart": {"Rh(acac)3*": "C to 1 Rh (×3); O to 1 Rh", "O*": "O to 2 Rh", "Rh(acac)2*": "Rh to 5 Rh; C to 1 Rh (×4); O to 1 Rh (×2)", "CH3C(O)2CHC(CH3)O*": "C to 1 Rh (×2); O to 2 Rh (×3)"}, "at_the_top": {"bonds_to_the_slab_Å": {"Rh1–Rh(s)": [2.84, 3.11, 3.12], "O7–Rh(s)": [2.18], "O21–Rh(s)": [2.22], "C22–Rh(s)": [2.03], "O29–Rh(s)": [2.05], "C34–Rh(s)": [2.19], "C36–Rh(s)": [2.19], "C38–Rh(s)": [2.1], "O43–Rh(s)": [2.14], "O44–Rh(s)": [2.04, 2.07]}, "own_bonds_Å": {"C2–C6": 1.5, "Rh1–O7": 2.05, "C6–O7": 1.31, "C6–C8": 1.38, "C8–C10": 1.41, "C10–C11": 1.5, "Rh1–O15": 2.02, "C10–O15": 1.27, "C16–C20": 1.5, "C20–O21": 1.25, "C20–C22": 1.49, "C22–C24": 1.56, "C24–C25": 1.51, "C24–O29": 1.3, "C30–C34": 1.51, "Rh1–O35": 2.05, "C34–O35": 1.34, "C34–C36": 1.45, "C36–C38": 1.47, "C38–C39": 1.51, "Rh1–O43": 2.11, "C38–O43": 1.38, "C24–O44": 1.71}, "bader_charge_e": -1.62, "bader_charges_e": {"Rh1": 0.85, "C2": -0.0, "C6": 0.65, "O7": -1.06, "C8": -0.03, "C10": 0.78, "C11": 0.02, "O15": -1.05, "C16": 0.01, "C20": 0.9, "O21": -1.08, "C22": -0.14, "C24": 0.94, "C25": 0.04, "O29": -1.07, "C30": 0.02, "C34": 0.55, "O35": -1.01, "C36": -0.11, "C38": 0.45, "C39": 0.02, "O43": -0.96, "O44": -0.79}, "work_function_eV": {"clean": 5.14, "with_it": 3.72}, "d_band_centre_of_the_bonded_atoms_when_clean_eV": -1.72, "largest_move_of_a_slab_atom_Å": 0.23, "wavenumbers_cm-1": "296i 34i 12 39 47 53 72 80 84 94 101 108 114 129 136 143 144 155 157 160 172 191 195 204 210 218 226 230 242 244 253 257 283 288 292 313 346 354 383 413 415 420 433 435 474 493 512 529 531 553 572 592 596 626 634 641 671 725 776 793 822 849 879 909 910 931 938 961 976 982 986 994 994 995 997 1000 1006 1009 1074 1109 1150 1159 1172 1200 1213 1247 1249 1316 1325 1333 1335 1337 1337 1342 1359 1383 1389 1403 1409 1410 1410 1417 1418 1420 1421 1424 1426 1432 1488 1525 1543 2787 2876 2878 2891 2913 2931 2945 2948 2949 2959 3008 3016 3017 3021 3023 3024 3034 3039 3045 3067 3101"}}, "notes": ["Rh(acac)3* is taken as it lands from the gas, with no full bond from its Rh to the slab. A form with one may be much lower, and may be the one in which it lands on another face.", "Whatever has over nine atoms other than H is in a wider cell than the rest. Each energy is taken against its own cell's clean slab."], "run_times": ["a search for a fragment's poses with the learned potential PET-MAD (163 atoms): 2,488 s on 16 vCPUs (AMD EPYC).", "a search for a step's saddles with the learned potential PET-MAD (164 atoms): 8,014 s on 16 vCPUs (Intel Xeon).", "rev-vdW-DF2 search for a saddle and its ends in our DFT code, with the learned potential PET-MAD choosing the steps (164 atoms): 30,545 s on 16 vCPUs (AMD EPYC).", "rev-vdW-DF2 relaxation of a slab in our DFT code (120 atoms): 124 s on 16 vCPUs (AMD EPYC).", "rev-vdW-DF2 single point on a slab in our DFT code, with a search for lower electronic states, 3 runs (120 to 164 atoms): 100 to 1,300 s each on 16 vCPUs (AMD EPYC, Intel Xeon).", "r²SCAN+rVV10 single point on a slab in our DFT code, with a search for lower electronic states, 2 runs (120 to 164 atoms): 256 to 912 s each on 16 vCPUs (AMD EPYC, Intel Xeon).", "optB88-vdW single point on a slab in our DFT code, with a search for lower electronic states, 2 runs (120 to 164 atoms): 78 to 208 s each on 16 vCPUs (AMD EPYC).", "RPBE single point on a slab in our DFT code, with a search for lower electronic states, 2 runs (120 to 164 atoms): 68 to 131 s each on 16 vCPUs (AMD EPYC).", "searches for saddles and their ends with a learned potential, and not DFT (164 atoms): 44 s on one shared H100.", "rev-vdW-DF2 relaxation of a held top in our DFT code, with the learned potential PET-MAD choosing the steps (164 atoms): 1,228 s on 16 vCPUs (Intel Xeon).", "rev-vdW-DF2 force constants of an adsorbate by finite differences in our DFT code, 8 runs (164 atoms): 1,840 to 3,333 s each on 16 vCPUs (AMD EPYC)."]}